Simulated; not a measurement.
{"formula": "C13H18O3", "space_group": "P2_1", "property": "orbital make-up of the electronic states", "method": {"name": "r²SCAN+rVV10, with Löwdin's projections of the states", "program": "our DFT code", "known_error": "In our tests on 61 crystals, our DFT code and VASP agreed within 0.05 eV on a centre and 1 point on a share nine times in ten, but another choice of orbitals often changes a share by 10 to 60% of itself, and typically moves a centre by 0.1 eV, or by 0.3 for an early metal's d and 0.7 for a metal's p."}, "notes": ["Our DFT code projects the states on free atoms' orbitals, made orthogonal by Löwdin's method, and our own script averages over energy, so counts and shares are approximate.", "A shell's centre is the mean energy of the middle 80% of its filled states, over all its element's atoms, and its marks are the means around their 10% and 90% points. Its count includes its share of the bonds, so a formally empty shell has one too.", "What a shell has below the lowest energy that is counted, as in the 2s bands of N, O and F, is left out, so its count can be short.", "Energies are from the valence-band top, and states are counted down to −12 eV. A shell may have gaps between its marks, so its centre is a mean and needn't be a level. Weight in a distant band can pull a mark far out, and the centre too.", "The shares of the highest filled and the lowest empty state are means over any states that are degenerate with them. Those within 0.3 eV can differ, since a flatter band nearby can outweigh that state.", "The rest of the states lies in shells that aren't named, such as most elements' outer s, or in no orbital, as between the atoms.", "The remaining notes are on the crystal's structure and ground state.", "In a crystal of molecules, the gap in r²SCAN+rVV10 was typically 35 to 45% narrower than by G₀W₀ in our tests."], "structure": {"cell": {"a": 7.696, "b": 7.629, "c": 9.487, "beta": 97.15}, "sites": [["C", "2a", 0.0072, 0.0012, 0.3614], ["C", "2a", 0.0177, 0.3514, 0.8797], ["C", "2a", 0.0953, 0.4479, 0.7786], ["C", "2a", 0.1185, 0.3065, 0.0074], ["C", "2a", 0.1688, 0.7882, 0.1498], ["C", "2a", 0.1684, 0.886, 0.3992], ["C", "2a", 0.2495, 0.9945, 0.7793], ["C", "2a", 0.2702, 0.5, 0.8082], ["C", "2a", 0.2742, 0.8828, 0.2735], ["C", "2a", 0.2764, 0.9474, 0.5353], ["C", "2a", 0.2931, 0.3557, 0.0347], ["C", "2a", 0.3695, 0.4543, 0.9352], ["C", "2a", 0.4142, 0.4285, 0.4153], ["H", "2a", 0.0282, 0.7593, 0.6482], ["H", "2a", 0.0786, 0.4907, 0.5549], ["H", "2a", 0.0599, 0.2306, 0.0861], ["H", "2a", 0.1237, 0.7522, 0.4184], ["H", "2a", 0.1493, 0.9938, 0.8508], ["H", "2a", 0.1661, 0.6474, 0.1739], ["H", "2a", 0.2324, 0.7973, 0.0531], ["H", "2a", 0.3013, 0.1276, 0.7733], ["H", "2a", 0.302, 0.0178, 0.2439], ["H", "2a", 0.3211, 0.0832, 0.5262], ["H", "2a", 0.3286, 0.5774, 0.7301], ["H", "2a", 0.3548, 0.9043, 0.8186], ["H", "2a", 0.3113, 0.3319, 0.3888], ["H", "2a", 0.3687, 0.3179, 0.1342], ["H", "2a", 0.3999, 0.8176, 0.3023], ["H", "2a", 0.3943, 0.4956, 0.5139], ["H", "2a", 0.4092, 0.5266, 0.3306], ["H", "2a", 0.5052, 0.4954, 0.9562], ["O", "2a", 0.0697, 0.177, 0.3548], ["O", "2a", 0.1666, 0.9392, 0.6441], ["O", "2a", 0.4227, 0.8373, 0.5695]], "relaxed_in": "r²SCAN+rVV10", "starting_structure": "a measured one from the Crystallography Open Database"}, "values": {"filled_shells": {"C 2p": {"electrons_per_atom": 2.8, "centre_eV": -4.37, "lower_mark_eV": -8.5, "upper_mark_eV": -0.8}, "H 1s": {"electrons_per_atom": 0.7, "centre_eV": -4.97, "lower_mark_eV": -10.0, "upper_mark_eV": -1.6}, "O 2p": {"electrons_per_atom": 4.5, "centre_eV": -3.39, "lower_mark_eV": -7.9, "upper_mark_eV": -0.4}}, "shares_within_0.3_eV_of_the_valence_band_top_percent": {"C 2p": 66, "O 2p": 27, "H 1s": 6, "the rest": 1}, "shares_within_0.3_eV_of_the_conduction_band_bottom_percent": {"C 2p": 87, "H 1s": 4, "O 2p": 1, "the rest": 8}, "shares_of_the_highest_filled_state_percent": {"C 2p": 78, "O 2p": 16, "H 1s": 5, "the rest": 1}, "shares_of_the_lowest_empty_state_percent": {"C 2p": 86, "H 1s": 4, "O 2p": 2, "the rest": 8}}, "ground_state": {"method": "r²SCAN+rVV10", "program": "our DFT code", "energy_above_hull_meV_per_atom": 161, "magnetic_order": "none"}, "notes_on_the_results": {"notes": ["The remaining notes are on the crystal's structure and ground state.", "Its volume ends 9% smaller than in the measured structure from which it began. The calculation leaves out thermal and zero-point expansion."]}, "run_times": {"this_property": ["Our DFT code, r²SCAN+rVV10 single point with density of states (68 atoms, 48 k-points, 384-point k-mesh for the density of states): 3.4 min on 16 vCPUs (AMD EPYC)."]}}